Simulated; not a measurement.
{"formula": "KEuPS4", "space_group": "Pnma", "property": "effective masses", "method": {"name": "r²SCAN+rVV10 without spin–orbit coupling or phonons, as the bare bands' conductivity masses, averaged over each edge's carriers at 300 K", "program": "The DFT code and BoltzTraP2 26.3.1", "known_error": "We have no test on magnets or on bands as narrow as its holes', whose masses depend strongly on the functional, and whose real carriers often hop as small polarons."}, "notes": ["A carrier's mass is the harmonic mean over directions.", "The distance to the next band is the least at one k-point, among the states within 0.1 eV of the edge.", "A density-of-states mass is that of one band with both spins which would hold as many carriers.", "Spin–orbit coupling on its heavy atoms can change the masses markedly.", "The moments are held in their order, which a real crystal may have lost at 300 K. Another order, even of nearly the same energy, can halve or double a heavy mass.", "Values are capped at 50 mₑ. A heavier mass is only rough, and the interpolation's noise can make it far too light.", "r²SCAN+rVV10 puts europium's filled 4f states too high, so the holes here may be theirs where a real crystal's aren't.", "Coordinates of k are in the reciprocal axes of the conventional cell.", "The remaining notes are on the crystal's structure and ground state.", "r²SCAN can make the volume of a compound of divalent Eu 5% too small.", "r²SCAN puts europium's filled 4f states too high, so the real gap may be much wider than r²SCAN's.", "r²SCAN+rVV10 can choose the wrong magnetic order, or give one to a crystal that really has none."], "caution": "Some of these results are doubtful; see the notes after them.", "structure": {"cell": {"a": 16.644, "b": 6.581, "c": 6.42}, "sites": [["K", "4c", 0.2115, 0.25, 0.0181], ["Eu", "4c", 0.4782, 0.25, 0.205], ["P", "4c", 0.4022, 0.25, 0.719], ["S", "4c", 0.0232, 0.25, 0.8465], ["S", "4c", 0.3319, 0.25, 0.4606], ["S", "8d", 0.1212, 0.5012, 0.4002]], "relaxed_in": "r²SCAN+rVV10", "starting_structure": "a measured one from the Crystallography Open Database"}, "values": {"electron_mass_mₑ": 1.0, "electron_masses_by_direction_mₑ": {"along b": 0.55, "along c": 0.97, "along a": "over 50"}, "electron_density_of_states_mass_mₑ": 1.6, "effective_density_of_conduction_states_at_300_K_per_cm3": 5.1e+19, "conduction_bottom_at": "zone-boundary point k = (0.5, 0, 0.5)", "distance_to_the_next_conduction_band_of_its_spin_eV": 0.0, "distance_to_the_conduction_bottom_of_the_other_spin_eV": 0.05, "hole_mass_mₑ": "over 50", "hole_masses_by_direction_mₑ": {"along b": 19, "along c": "over 50", "along a": "over 50"}, "hole_density_of_states_mass_mₑ": 16, "effective_density_of_valence_states_at_300_K_per_cm3": 1.6e+21, "valence_top_at": "Γ", "distance_to_the_next_valence_band_of_its_spin_eV": 0.0, "distance_to_the_valence_top_of_the_other_spin_eV": 2.43}, "ground_state": {"method": "r²SCAN+rVV10", "program": "dft", "energy_above_hull_meV_per_atom": 0, "magnetic_order": "ferromagnetic", "kind_of_order_is_decided_in_this_method": false}, "notes_on_the_results": {"notes": ["Electrons, whose edge lies at the zone-boundary point k = (0.5, 0, 0.5): 0.55 mₑ along b, 0.97 along c and 220 along a, with a harmonic mean of 1.05. Their density-of-states mass, that of one band with both spins which would hold as many carriers as all their valleys do, is 1.61 mₑ. Two bands of one spin meet at the edge. The other spin's edge lies about 0.05 eV higher.", "Holes, whose edge lies at Γ: 19.4 mₑ along b, 250 along c and 5400 along a, with a harmonic mean of 54. Their density-of-states mass, that of one band with both spins which would hold as many carriers as all their valleys do, is 15.8 mₑ. Two bands of one spin meet at the edge. The other spin's edge lies about 2.43 eV lower.", "HSE06 puts the conduction bottom at zone-boundary point k = (0, 0, 0.5), so the electrons' masses may differ from these.", "The gap of these bands, 0.46 eV, is well under HSE06's, 2.21, so their edges may be other states than the real ones, or have other shapes.", "The remaining notes are on the crystal's structure and ground state.", "The magnetic order is undecided, since the lowest states are too close to rank with confidence."]}, "run_times": {"this_property": ["r²SCAN+rVV10 single point with band energies, 5 runs (28 atoms, 60 k-points, spin-polarised): from 58 s (bands at 24 k-points) to 2.8 min (bands at 320 k-points) on 16 vCPUs (AMD EPYC), summing to 10 min.", "BoltzTraP2, band interpolation and Boltzmann transport (28 atoms, 36 bands, 225 irreducible k-points): 7 s on 4 vCPUs (AMD EPYC).", "Together these used 2.7 vCPU-hours."]}}